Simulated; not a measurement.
{"formula": "Na2CeSbS4", "space_group": "P2/m", "property": "magnetic ordering temperature, exchange couplings and magnons", "method": {"name": "r²SCAN fit to collinear orders' energies, with a classical Monte Carlo", "program": "The DFT code and UppASD 6.0.2", "known_error": "Our tests had too few crystals with such spins to give its error."}, "notes": ["These values belong to the calculated collinear order, which may well not be the real one, and another order would have others.", "The couplings are from the energies of collinear orders, with the relaxed crystal held. 20 runs were made, in cells of up to 32 atoms. The k-meshes have 24 to 60 points.", "The Curie–Weiss temperature is much rougher than an ordering temperature, and can have the wrong sign where couplings compete.", "With the same couplings, quantum spins S would have mean-field and Curie–Weiss temperatures (S + 1)/S times as large as these classical ones.", "The remaining notes are on the crystal's structure and ground state.", "r²SCAN leaves the 4f electron of trivalent Ce at the Fermi level, which can make an insulator a metal. A partly filled 4f shell has several states in r²SCAN, and a calculation can end in one that is up to 0.1 eV per atom above the lowest.", "Beside the open 4f shell of trivalent Ce, Eu or Yb, the gap in r²SCAN usually opens at the 4f levels, and was 4 to 8 times too narrow in our tests on five oxides.", "r²SCAN can choose the wrong magnetic order, or give one to a crystal that really has none."], "caution": "The crystal's structure or ground state is in some doubt; see the notes after the results.", "values": {"neel_temperature_K": null}, "structure": {"cell": {"a": 7.037, "b": 4.072, "c": 7.071, "beta": 109.45}, "sites": [["Na", "1a", 0, 0, 0], ["Na", "1f", 0, 0.5, 0.5], ["Ce", "1e", 0.5, 0.5, 0], ["Sb", "1g", 0.5, 0, 0.5], ["S", "2m", 0.2658, 0, 0.747], ["S", "2n", 0.2675, 0.5, 0.2624]], "relaxed_in": "r²SCAN", "starting_structure": "a calculated one from the Alexandria database"}, "ground_state": {"method": "r²SCAN", "program": "dft", "energy_above_hull_meV_per_atom": 33, "magnetic_order": "antiferromagnetic", "kind_of_order_is_decided_in_this_method": false}, "notes_on_the_results": {"notes": ["Because of the f moments of Ce, none of the figures below is given as a value.", "They are fitted to E = −Σ J e·e over pairs of unit vectors, so a positive J favours parallel spins. There are 7 couplings, out to 8.2 Å, which take in those of longer bonds. Of the couplings, 1 is too small to tell from none, and taken as none. The fit misses the energies by 0.00 meV per spin, where those energies span 0.43 meV per spin. The spins are Ce 1.0 μB, by the orders' net moments. Spin–orbit coupling is left out, and the functional describes the f moments of Ce badly, so what follows may be far from the truth.", "The chief couplings in meV, each with the first atom's number of such neighbours and how their spins lie: Ce–Ce −0.16 (2 at 4.07 Å, opposed), 0.00 (2 at 7.04 Å, parallel), −0.02 (6 at 8.15 Å, 67% opposed), 0.00 (6 at 8.15 Å, 67% opposed).", "All of one atom's couplings add up to: Ce +0.39 meV. In such a sum each counts as positive where it favours this order. In the model, parallel spins lie 0.43 meV per spin above this order, with the structure held.", "In the model this order is stable against every small turn, so no spiral, canting or other order lies lower.", "In a classical Monte Carlo (UppASD) it orders at 0.80 K, against 1.5 K in mean field. The Curie–Weiss temperature is −1.8 K for these classical spins.", "Magnons, by UppASD's linear spin-wave theory without anisotropy: their band is 0.78 meV wide, and long waves travel at 0.43 km/s in the fastest direction and 0.16 in the slowest.", "The remaining notes are on the crystal's structure and ground state.", "The magnetic order is undecided, since the lowest states are too close to rank with confidence.", "The gap depends on the order: in r²SCAN and on the same k-points, another state, with a net moment of 1.0 μB per formula unit, has a gap that is 0.06 eV narrower."]}, "run_times": {"this_property": ["r²SCAN single point, 20 runs (spin-polarised): from 18 s (16 atoms, 60 k-points) to 3.5 min (32 atoms, 32 k-points) on 16 vCPUs, summing to 23 min.", "UppASD, classical Heisenberg Monte Carlo temperature scan with the model's ground state and spin waves (2 spins and 16 couplings per cell, supercells of some thousands of spins): 15 s on 16 vCPUs (Intel Xeon).", "Together these used 6.3 vCPU-hours."]}}